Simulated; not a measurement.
{"formula": "CuMg14VO16", "space_group": "Pmmm", "property": "band gap", "method": {"name": "HSE06, without phonons or spin–orbit coupling", "program": "dft", "known_error": "In our tests HSE06 and r²SCAN disagreed on which magnets are half-metals, as on Co₂MnSi and Co₂FeSi, and we have no test of one spin's gap against measurement."}, "notes": ["HSE06 exaggerates a metal's splitting of the spins, and can make a half-metal of one that really has no such gap, or no moments.", "The calculation keeps the crystal's symmetry, so it could miss a gap that needs orbitals or charges to order, or atoms to pair.", "The remaining notes are on the crystal's structure and ground state.", "r²SCAN binds monovalent Cu in oxides too weakly against divalent Cu and the metal, by about 0.1 eV for each Cu atom in our test against measurement. So it makes Cu₂O unstable against CuO and Cu, though the real one is stable.", "r²SCAN+U can choose the wrong magnetic order, or give one to a crystal that really has none.", "With a U, an order of the d orbitals can distort a crystal far more than it really does."], "caution": "The crystal's structure or ground state is in some doubt; see the notes after the results.", "values": {"band_gap_eV": 0.0, "gap_of_one_spin_eV": 4.79, "sizes_of_the_largest_moments_within_atomic_spheres_μB": {"V": 1.95, "Cu": 0.43}}, "structure": {"cell": {"a": 4.184, "b": 8.449, "c": 8.48}, "sites": [["Cu", "1a", 0, 0, 0], ["Mg", "1c", 0, 0, 0.5], ["Mg", "1e", 0, 0.5, 0], ["Mg", "2o", 0.5, 0.248, 0], ["Mg", "2p", 0.5, 0.246, 0.5], ["Mg", "2s", 0.5, 0, 0.2481], ["Mg", "2t", 0.5, 0.5, 0.2461], ["Mg", "4u", 0, 0.2467, 0.2463], ["V", "1g", 0, 0.5, 0.5], ["O", "1b", 0.5, 0, 0], ["O", "1d", 0.5, 0, 0.5], ["O", "1f", 0.5, 0.5, 0], ["O", "1h", 0.5, 0.5, 0.5], ["O", "2m", 0, 0.2589, 0], ["O", "2n", 0, 0.2531, 0.5], ["O", "2q", 0, 0, 0.2612], ["O", "2r", 0, 0.5, 0.2504], ["O", "4v", 0.5, 0.2503, 0.2506]], "relaxed_in": "r²SCAN+U (U = 1 eV on V)", "starting_structure": "a calculated one from the Materials Project"}, "ground_state": {"method": "r²SCAN+U", "program": "dft", "energy_above_hull_meV_per_atom": 61, "band_gap_eV": 0.0, "magnetic_order": "ferrimagnetic", "kind_of_order_is_decided_in_this_method": false}, "notes_on_the_results": {"notes": ["It is a half-metal in HSE06: the minority spin has a gap of 4.79 eV, with the Fermi level about 2.2 eV above the gap's lower edge.", "In r²SCAN+U it is a half-metal too.", "The remaining notes are on the crystal's structure and ground state.", "The crystal's structure is within 0.1 Å of space group P4/mmm.", "The crystal's relaxation began in space group P4/mmm with 32 atoms in the primitive cell, and didn't keep that symmetry.", "The magnetic order is undecided, since the lowest states are too close to rank with confidence.", "The ground state's Fermi level lies about 0.6 eV below a gap of about 1.8 eV, with 1 hole between them for every 32 atoms.", "The crystal comes out as a metal with its U, which suits insulators: a U favours moments, and an order of charges or orbitals that would open a gap can be missed."]}, "run_times": {"this_property": ["HSE06 single point with band energies, 2 runs (32 atoms, 72 k-points, bands at 7 k-points, spin-polarised): 54 s to 2.3 min each on 32 vCPUs.", "PBEsol+U single point, 2 runs (32 atoms, 8 k-points, spin-polarised): 10 to 15 s each on 4 vCPUs.", "PBEsol+U search for the lowest filling of the orbitals (32 atoms, 8 k-points, spin-polarised, light settings): 88 s on 4 vCPUs (Intel Xeon).", "Together these used 1.8 vCPU-hours."]}}